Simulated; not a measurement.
{"formula": "La5Ag2Sb", "space_group": "I4/mcm", "property": "Mössbauer parameters", "of": {"nucleus": "121Sb"}, "method": {"name": "r²SCAN", "program": "dft", "known_error": "These runs use the DFT code's usual PAW data, as the ground state did."}, "notes": ["The parameters are for atoms at rest. Velocities are for the γ ray of 37.13 keV. The coupling is eQVzz, for the ground level's tabulated quadrupole moment Q of −543 mb (Stone, IAEA, INDC(NDS)-0833, 2021).", "The hyperfine field rests on the calculated magnetic order, leaves out its orbital and dipolar parts, and isn't given as a value. At Sb in Pd₂MnSb it was 15% too large (Phys. Rev. C 13, OSTI 7362589).", "Spin–orbit coupling is left out, which can move the gradients at and beside Sb. In our tests it moved some heavy elements' by next to nothing, and Bi's in Bi₂Se₃ by over half.", "The gradients are those of the magnetic state, whose order, uneven filling of the orbitals or slight distortion can give a site a gradient or an asymmetry that the structure's symmetry forbids."], "caution": "The crystal's structure or ground state is in some doubt; see the notes after the results.", "structure": {"cell": {"a": 8.601, "c": 13.449}, "sites": [["La", "4c", 0, 0, 0], ["La", "16l", 0.1584, 0.6584, 0.149], ["Ag", "8h", 0.37, 0.87, 0], ["Sb", "4a", 0, 0, 0.25]], "relaxed_in": "r²SCAN", "starting_structure": "a calculated one from the Alexandria database"}, "values": {"sites": {"Sb": {"isomer_shift_mm_per_s": 1.4, "quadrupole_coupling_mm_per_s": 4.2, "Vzz_1e21_V_per_m2": -9.57, "asymmetry": 0, "Vzz_axis": "along c (towards a neighbouring La)", "contact_hyperfine_field_T": null}}}, "ground_state": {"method": "r²SCAN", "program": "dft", "energy_above_hull_meV_per_atom": 41, "magnetic_order": "ferromagnetic"}, "notes_on_the_results": {"notes": ["At Sb the calculation gives a contact hyperfine field of −1.1 T, counted as positive along the crystal's net spin moment.", "The isomer shift is against InSb, from the density at the nucleus by a straight line that is fitted to the measured shifts of 16 sites. How well it ranks similar crystals hasn't been tested.", "The remaining notes are on the crystal's structure and ground state.", "DFT often gives a metal weak moments that the real one lacks, so this one's may not be real."]}, "run_times": {"this_property": ["r²SCAN single point with electric field gradients (16 atoms, 432 k-points, spin-polarised): 6.7 min on 16 vCPUs (Intel Xeon).", "r²SCAN single point with electric field gradients on a coarser k-mesh as a check (16 atoms, 200 k-points, spin-polarised): 4.4 min on 4 vCPUs (Intel Xeon).", "Together these used 2.1 vCPU-hours."]}}